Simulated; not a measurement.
{"film": "amorphous As₂Se₃", "guest": "Li", "charge": "+1", "method": "Plane-wave PAW DFT in our DFT code, at Γ, in fixed periodic cells with one added atom of the guest. Many starts were proposed by a learned potential, and r²SCAN found every structure here, with a cutoff of 330 eV, coarse grids and a held total spin. Energies are single points at those structures, with a free spin and the program's search for lower electronic states, in r²SCAN, r²SCAN+rVV10 and PBEsol at 570 eV, and in HSE06 and DD-PBE0 at 510 eV. (The cutoffs are smooth, and the program's warnings quote their upper ends, 10% higher.) Another method may prefer another site, spin or path than r²SCAN's. DD-PBE0 is PBE0 with 1/ε∞ of exact exchange, here 0.13. A full shell with a wide gap was tested for a magnetic state only in r²SCAN. There is no spin–orbit coupling, and no thermal or zero-point term. A cell's highest filled and lowest empty Kohn–Sham levels are given where they lie at the guest, shifted for its images, which can put them outside the gap.", "cells": "The film is modelled by 6 periodic cells, with no surface, which were chosen from 10 for a low energy and a wide gap. First a learned NEP potential quenched them from the melt at a median rate of about 0.5 K/ps under 0.3 GPa, and the learned PET-MAD-S 1.6 annealed those. r²SCAN, in an earlier build of our DFT code, then aged each by keeping whichever of over 100 local disturbances lowered it, and r²SCAN+rVV10 relaxed it to zero stress. This record uses 2 of them.", "check_against_measurements": "r²SCAN's barriers of Ag⁺ and Au⁺ are 33% and 23% under tracers' 0.89 and 1.15 eV in bulk glass (Süptitz and Willert, phys. stat. sol. (a), 1975). In the method's main check, which it missed, singly charged ions' barriers in SiO₂ and As₂Se₃ were about a quarter too low.", "known_errors": "Cells' barriers scatter by a median 21% of their mean. A missed chain leaves a barrier too high, and a missed site too low. Searched twice as hard from another seed, 11 barriers under 2.8 eV moved by a mean of 7% (37% at worst). Higher ones are usually too high: 11 moved by a mean of 12% (39% at worst), mostly downwards. The RPA, at r²SCAN's structures, differed from 113 full shells' barriers by a mean of 4%, and VASP's r²SCAN from 14 barriers by 1%. In cells four times as large, 9 barriers at charge +1 moved by a mean of 1.4%, and 3 other saddles weren't found again. Real films have rarer and deeper traps, and other defects, than a few small cells do.", "film_alone": {"atoms_in_a_cell": {"As": 42, "Se": 63}, "density_g_per_cm3": 4.47, "r²SCAN_permittivity_at_Γ_as_a_median_of_three_cells": {"static": 10.57, "optical": 7.47}, "gap_at_Γ_eV": {"r²SCAN": 1.52, "r²SCAN+rVV10": 1.5, "PBEsol": 1.23, "HSE06": 2.0, "DD-PBE0": 2.0}, "flaws_summed_over_these_cells": {"As with 4 bonds": 1, "Se with 3 bonds": 2, "Se with 1 bonds": 1}}, "definitions": "A cell's barrier is the highest top on the lowest chain of hops found that takes the guest from its lowest site to a site at least 10 Å away, and counts from the lowest site. The search, in r²SCAN, pulled the guest from the low sites in many directions, ran elastic bands between some of them, converged the saddles that mattered, and relaxed to both sides of each. The other methods were run only at the first site and r²SCAN's one or two highest tops, so they can miss their own highest. It's that atom's own barrier, with no field and no other defect. The charge is the whole cell's, and the barrier has no correction for its images. The film's strain energy is that of its atoms as they stand, with the guest taken away, over the untouched film. Its lasting change compares the last site with the first, each emptied and relaxed. Two of the film's atoms count as bonded up to 0.33 Å over their covalent radii's sum, unless both are Si, Ge, B or P and they share two or more N, O or C neighbours. A bond is listed as broken or made only if their distance also changes by over 0.5 Å, and a metal's contacts with metals, Si or Ge aren't listed.", "this_charge's_mean_energy_over_the_stablest_at_mid-gap_eV": {"r²SCAN": 0.0, "HSE06": 0.0}, "mean_barrier_eV": {"r²SCAN": 0.58, "r²SCAN+rVV10": 0.58, "PBEsol": 0.53, "HSE06": 0.58, "DD-PBE0": 0.57}, "methods_spread_percent_of_r²SCAN's": 9, "methods_agree_on_the_cells'_order": true, "rates": {"about": "log₁₀ of the rate a second of such a move, from each method's mean barrier, with an assumed prefactor of 10¹³ a second, no field, and the film and the charge unchanged. An error of 0.2 eV is 1.5 powers of ten at 400 °C.", "100 °C": {"r²SCAN": 5.2, "r²SCAN+rVV10": 5.2, "PBEsol": 5.8, "HSE06": 5.2, "DD-PBE0": 5.3, "r²SCAN's_slowest_and_fastest_cells": [2.8, 7.6]}, "400 °C": {"r²SCAN": 8.7, "r²SCAN+rVV10": 8.7, "PBEsol": 9.0, "HSE06": 8.7, "DD-PBE0": 8.7, "r²SCAN's_slowest_and_fastest_cells": [7.4, 10.0]}}, "by_cell": {"cell 1": {"search": "103 pulls and 10 bands met 49 sites and 14 converged saddles, in 4,496 force calls, of which the last 3,824 gained little or nothing.", "barrier_eV": {"r²SCAN": 0.75, "r²SCAN+rVV10": 0.76, "PBEsol": 0.76, "HSE06": 0.76, "DD-PBE0": 0.77}, "r²SCAN": {"lowest_site": {"film's_bonds_changed": "none", "neighbours_Å": "Se 2.57, Se 2.65, Se 2.70, Se 2.81", "guest's_Bader_charge_e": 0.89, "cell's_moment_μB": 0, "film's_strain_energy_eV": 0.17, "atoms_within_3.6_Å_of_the_guest_xyz": "Se -2.02 -0.68 -1.44; Se -0.06 -0.01 2.65; Se 2.52 -0.79 -0.58; Se -0.42 2.73 -0.47; As 1.23 2.67 1.31; As 2.21 0.30 -2.70; Se 0.32 -3.34 -1.10"}, "highest_top": {"distance_from_the_lowest_site_Å": 8.1, "film's_bonds_changed_since_then": "none", "neighbours_Å": "Se 2.52, Se 2.52, Se 2.53, As 2.68", "guest's_Bader_charge_e": 0.89, "cell's_moment_μB": 0, "film's_strain_energy_eV": 0.26, "atoms_within_3.6_Å_of_the_guest_xyz": "Se 0.62 0.04 -2.44; Se -2.26 1.11 0.03; Se 1.33 -2.02 0.74; As 0.72 0.86 2.43"}, "hops": [{"top_eV": 0.47, "neighbours_at_the_top_Å": "Se 2.57, Se 2.60, Se 2.65, Se 2.77", "next_site_eV": 0.28, "neighbours_there_Å": "Se 2.58, Se 2.58, Se 2.63, Se 2.75", "guest_moves_Å": 4.7, "film's_largest_move_Å": 0.5, "lesser_sites_passed": 1}, {"top_eV": 0.55, "neighbours_at_the_top_Å": "Se 2.48, Se 2.56, Se 2.95", "next_site_eV": 0.35, "neighbours_there_Å": "Se 2.40, Se 2.52, Se 2.60, Se 2.68", "guest_moves_Å": 2.4, "film's_largest_move_Å": 0.8, "lesser_sites_passed": 1}, {"top_eV": 0.47, "neighbours_at_the_top_Å": "Se 2.38, Se 2.47, Se 2.54, Se 2.56, As 3.00", "next_site_eV": 0.29, "neighbours_there_Å": "Se 2.52, Se 2.58, Se 2.63, Se 2.72, Se 3.06", "guest_moves_Å": 2.2, "film's_largest_move_Å": 1.1, "lesser_sites_passed": 1}, {"top_eV": 0.75, "neighbours_at_the_top_Å": "Se 2.52, Se 2.52, Se 2.53, As 2.68", "next_site_eV": 0.27, "neighbours_there_Å": "Se 2.56, Se 2.60, Se 2.63, Se 2.75, Se 2.93", "guest_moves_Å": 4.9, "film's_largest_move_Å": 0.6, "lesser_sites_passed": 1}], "film's_bonds_changed_at_the_end": "none", "lasting_change_in_the_film_eV": 0.0}}, "cell 2": {"search": "146 pulls and 9 bands met 56 sites and 24 converged saddles, in 6,011 force calls, of which the last 3,630 gained little or nothing.", "barrier_eV": {"r²SCAN": 0.4, "r²SCAN+rVV10": 0.4, "PBEsol": 0.3, "HSE06": 0.4, "DD-PBE0": 0.37}, "r²SCAN": {"lowest_site": {"film's_bonds_changed": "none", "neighbours_Å": "Se 2.67, Se 2.67, Se 2.71, Se 2.80", "guest's_Bader_charge_e": 0.91, "cell's_moment_μB": 0, "film's_strain_energy_eV": 0.14, "atoms_within_3.6_Å_of_the_guest_xyz": "Se -1.92 1.18 -1.42; Se -1.31 -2.31 -0.28; Se -1.56 0.29 2.20; Se 2.37 -0.12 -1.48; Se 1.68 -2.01 2.23"}, "highest_top": {"distance_from_the_lowest_site_Å": 8.6, "film's_bonds_changed_since_then": "none", "neighbours_Å": "Se 2.68, Se 2.68, Se 2.69", "guest's_Bader_charge_e": 0.91, "cell's_moment_μB": 0, "film's_strain_energy_eV": 0.12, "atoms_within_3.6_Å_of_the_guest_xyz": "Se 1.08 -0.10 2.45; Se 2.46 -0.34 -1.02; Se -1.85 -0.84 -1.76; Se -1.08 -2.66 1.52; As 1.56 -2.61 -1.17; As 3.20 -0.11 1.28; As -2.92 1.94 0.12; Se -2.21 1.46 2.41"}, "hops": [{"top_eV": 0.28, "neighbours_at_the_top_Å": "Se 2.45, Se 2.46, Se 2.52", "next_site_eV": 0.17, "neighbours_there_Å": "Se 2.51, Se 2.64, Se 2.66, Se 2.66, Se 2.89, As 2.93", "guest_moves_Å": 2.9, "film's_largest_move_Å": 0.8, "lesser_sites_passed": 1}, {"top_eV": 0.35, "neighbours_at_the_top_Å": "Se 2.44, Se 2.48, Se 2.54", "next_site_eV": 0.23, "neighbours_there_Å": "Se 2.54, Se 2.55, Se 2.65", "guest_moves_Å": 3.8, "film's_largest_move_Å": 0.7, "lesser_sites_passed": 2}, {"top_eV": 0.4, "neighbours_at_the_top_Å": "Se 2.68, Se 2.68, Se 2.69", "next_site_eV": 0.23, "neighbours_there_Å": "Se 2.53, Se 2.60, Se 2.73, Se 2.75", "guest_moves_Å": 3.9, "film's_largest_move_Å": 0.4, "lesser_sites_passed": 1}], "film's_bonds_changed_at_the_end": "none", "lasting_change_in_the_film_eV": 0.0}}}, "doubts": ["Some of these results are doubtful; see the notes after them."], "notes_on_the_results": {"doubts": ["At the lowest site in cell 1, the guest binds to or undoes a flaw of the cell's own (As with 4 bonds), which may hold some of the charge, and may be rarer in a real film.", "At the lowest site in cell 2, the guest binds to or undoes a flaw of the cell's own (Se with 1 bonds), which may hold some of the charge, and may be rarer in a real film."]}, "run_times": ["further relaxations at one charge, in r²SCAN at the searches' cutoff, in our DFT code, 2 runs (106 atoms): 63 to 68 s each on one H100.", "a stretch of the search for hops, in r²SCAN at the searches' cutoff, in our DFT code, 2 runs (106 atoms): 451 to 676 s each on one H100.", "bands that could complete a lower chain, in r²SCAN at the searches' cutoff, in our DFT code (106 atoms): 39 s on one H100.", "single points in r²SCAN, with the search for lower states, in our DFT code, 5 runs (105 to 106 atoms): 359 to 1,043 s each on 8 vCPUs (AMD EPYC 9755).", "single points in r²SCAN, then r²SCAN+rVV10, then PBEsol, with the search for lower states, in our DFT code, 5 runs (106 atoms): 237 to 548 s each on 8 vCPUs (AMD EPYC 9755).", "single points in HSE06, then DD-PBE0, with the search for lower states, in our DFT code, 5 runs (106 atoms): 22 to 64 s each on one H100.", "relaxations of the film with the guest taken out, in r²SCAN at the searches' cutoff, in our DFT code, 2 runs (105 atoms): 281 to 334 s each on 4 vCPUs (AMD EPYC 9755)."]}